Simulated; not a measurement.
{"formula": "Y12Co6Bi", "space_group": "Im-3", "property": "magnetic moments under pressure", "method": {"name": "r²SCAN, from cells of slightly less and more volume with the shape and atoms relaxed, at 0 K", "program": "dft", "known_error": "In our tests of r²SCAN on three strongly magnetic metals, the net moment's fall with pressure was within 12% of the measured one in two of them, but three times too small in YFe₂, and in 29 crystals whose d ln m/d ln V was 1 or more, another meta-GGA found no magnetic order in half, and typically differed by a factor of two in the rest."}, "notes": ["The values leave out spin–orbit coupling.", "The remaining notes are on the crystal's structure and ground state.", "r²SCAN puts the magnetic metals Cr, Fe and Co too low in energy beside many of their compounds, so one that has been made can seem unstable, most of all where that element is among its competing phases.", "r²SCAN can give a metal moments that are too large, or that the real one lacks, and can choose the wrong order."], "values": {"log_moment_slope_with_log_volume": 2.87, "hydrostatic_bulk_modulus_GPa": 54.4}, "structure": {"cell": {"a": 9.759}, "sites": [["Y", "24g", 0, 0.195, 0.3049], ["Co", "12e", 0.1106, 0, 0.5], ["Bi", "2a", 0, 0, 0]], "relaxed_in": "r²SCAN", "starting_structure": "a calculated one from the Alexandria database"}, "ground_state": {"method": "r²SCAN", "program": "dft", "energy_above_hull_meV_per_atom": 13, "magnetic_order": "ferrimagnetic"}, "notes_on_the_results": {"notes": ["With 2% less and more volume (steps of 0.02 in ln V), and the shape and atoms relaxed, in the same magnetic order, the pressure changes by +1.14 and −1.04 GPa, which is a bulk modulus of 54.4 GPa.", "The integral of the spin density's size, which is 0.57 μB per atom, changes by −6.03% when squeezed and by +5.46% when stretched, so d ln m/d ln V is 2.87. The net moment changes by −0.070 and +0.091 μB per formula unit."]}, "run_times": {"this_property": ["r²SCAN relaxation in a fixed cell, 3 runs (19 atoms, 6×6×6 k-mesh, spin-polarised): from 48 s (3 steps) to 70 s (4 steps) on 16 vCPUs (AMD EPYC), summing to 3.1 min."]}}